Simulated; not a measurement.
{"formula": "GaAl3N4", "space_group": "Pm", "property": "point defect", "of": {"defect": "interstitial H"}, "method": {"name": "HSE06 supercell at one k-point, with the atoms held where r²SCAN left them after a search in PBEsol, and corrected for its size", "program": "VASP 6.6.1, with our DFT code for the band gap and the permittivities, and pydefect 0.10.1 for the correction", "known_error": "Hydrogen's levels were 0.09 eV from measured ones on average in eight semiconductors, though in wide gaps it came out deep where a shallow state is also seen."}, "notes": ["Charges from +1 to −1 were calculated, in a supercell of 64 atoms whose images lie 9.7 Å apart. There, at one mean-value k-point, away from Γ, VASP relaxed eleven defect structures with PBEsol, and then, with r²SCAN, the best at each charge that the defect held. A relaxation stops, often at its first step in the second functional, once it is predicted to gain under 4 meV more in the first or 8 meV in the second, and that gain is counted. One that runs out of steps may have up to 50 meV left. The size correction (after Kumagai and Oba) uses a static permittivity of 8.1 to 9.4 by axis.", "Only its likeliest places were calculated, so a lower one may have been missed. Only the nearest neighbours are listed, so longer bonds may be left out.", "The remaining notes are on the crystal's structure and ground state.", "The gap in r²SCAN is typically 20 to 30% too narrow, by our tests."], "caution": "Some of these results are doubtful; see the notes after them.", "structure": {"cell": {"a": 5.038, "b": 3.125, "c": 5.411, "beta": 90.04}, "sites": [["Ga", "1a", 0, 0, 0], ["Al", "1a", 0.4985, 0, 0.3346], ["Al", "1b", 0.4988, 0.5, 0.8313], ["Al", "1b", 0.9992, 0.5, 0.4989], ["N", "1a", 0.3888, 0, 0.9999], ["N", "1a", 0.8761, 0, 0.3403], ["N", "1b", 0.3768, 0.5, 0.4991], ["N", "1b", 0.8741, 0.5, 0.8255]], "relaxed_in": "r²SCAN", "starting_structure": "a calculated one from the Materials Project"}, "values": {"host_band_gap_eV": 4.93, "stable_charges": [1, -1], "transition_levels": [{"charges": "+1/-1", "above_valence_band_eV": 3.04, "below_conduction_band_eV": 1.89}]}, "ground_state": {"method": "r²SCAN", "program": "our DFT code", "energy_above_hull_meV_per_atom": 4, "magnetic_order": "none"}, "notes_on_the_results": {"notes": ["VASP then ran HSE06 on three of the defect's structures and on the perfect cell, with the atoms held. Those are the states that were stable in r²SCAN or might become so, and the hybrid hasn't tested any other charge. The valence-band top is the perfect cell's highest level, moved by r²SCAN's step from its k-point to the true top, and the gap of 4.9 eV is HSE06's by our DFT code.", "As the Fermi level rises through the gap, the defect's charge goes from +1 to −1. (+1/−1) lies 3.04 eV above the valence-band top and 1.89 eV below the conduction-band bottom. It takes more than one electron at once (negative U), and there the charge 0 lies 0.81 eV higher.", "Counting from the valence-band top, the study from r²SCAN's energies, in the same gap, has (+1/−1) at 3.03 eV.", "At a charge of +1, it has 1 N at 1.05 Å. At a charge of −1, it has 3 Al at 1.75 Å.", "HSE06 often makes so wide a gap too narrow, by a few tenths of an eV or, in the widest, by over 2 eV, so levels may lie further from one edge or both than is given, and one just inside the true gap may be missed.", "Another form of this crystal is 3 meV per atom lower, so this one may be unstable to a distortion that this supercell can't hold."]}, "run_times": {"this_property": ["Our DFT code, r²SCAN single point (8 atoms, 108 k-points): 5 s on 4 vCPUs (AMD EPYC 9R45).", "Our DFT code, HSE06 single point with band energies (8 atoms, 72 k-points, bands at 2 k-points): 32 s on 16 vCPUs (Intel Xeon).", "Our DFT code, r²SCAN single point with band energies (8 atoms, 216 k-points, bands at 4 k-points): 9 s on 4 vCPUs (Intel Xeon Platinum 8375C).", "Our DFT code, r²SCAN DFPT Γ-point phonons, permittivity and Born charges with their ground state (8 atoms, 108 k-points, further k-points of its own for the field's response): 11 s on 16 vCPUs (Intel Xeon).", "pydefect, finite-size charge corrections, 13 runs: 2 to 3 s each on 4 vCPUs, summing to 28 s.", "Its runs, timed or not, include those on the perfect crystal, and the semilocal search for the defect's structures."]}}